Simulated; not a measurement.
{"formula": "CsRbSiSe2S", "space_group": "C2/m", "property": "orbital make-up of the electronic states", "method": {"name": "r²SCAN+rVV10, with Löwdin's projections of the states", "program": "our DFT code", "known_error": "In our tests on 61 crystals, our DFT code and VASP agreed within 0.05 eV on a centre and 1 point on a share nine times in ten, but another choice of orbitals often changes a share by 10 to 60% of itself, and typically moves a centre by 0.1 eV, or by 0.3 for an early metal's d and 0.7 for a metal's p."}, "notes": ["Our DFT code projects the states on free atoms' orbitals, made orthogonal by Löwdin's method, and our own script averages over energy, so counts and shares are approximate.", "A shell's centre is the mean energy of the middle 80% of its filled states, over all its element's atoms, and its marks are the means around their 10% and 90% points. Its count includes its share of the bonds, so a formally empty shell has one too.", "Energies are from the valence-band top, and states are counted down to −17 eV. A shell may have gaps between its marks, so its centre is a mean and needn't be a level. Weight in a distant band can pull a mark far out, and the centre too.", "The shares of the highest filled and the lowest empty state are means over any states that are degenerate with them. Those within 0.3 eV can differ, since a flatter band nearby can outweigh that state.", "The empty d shell of Cs isn't projected on, so the other atoms' shares take in part of that weight.", "These states are calculated without spin–orbit coupling, which would split Cs 5p, Rb 4p and Se 4p.", "The remaining notes are on the crystal's structure and ground state.", "The gap in r²SCAN+rVV10 is typically 20 to 30% too narrow, by our tests."], "caution": "Some of these results are doubtful; see the notes after them.", "structure": {"cell": {"a": 13.957, "b": 7.126, "c": 10.135, "beta": 127.42}, "sites": [["Cs", "4i", 0.2093, 0, 0.8199], ["Rb", "4i", 0.4203, 0, 0.6477], ["Si", "4i", 0.1131, 0, 0.1762], ["Se", "4i", 0.1101, 0, 0.3921], ["Se", "4i", 0.2952, 0, 0.2373], ["S", "4g", 0, 0.2273, 0]], "relaxed_in": "r²SCAN+rVV10", "starting_structure": "a calculated one from the Open Quantum Materials Database"}, "values": {"filled_shells": {"Cs 5p": {"electrons_per_atom": 6.0, "centre_eV": -7.74, "lower_mark_eV": -7.9, "upper_mark_eV": -7.5}, "Rb 4p": {"electrons_per_atom": 6.0, "centre_eV": -10.29, "lower_mark_eV": -10.4, "upper_mark_eV": -10.2}, "Si 3p": {"electrons_per_atom": 2.2, "centre_eV": null, "lower_mark_eV": null, "upper_mark_eV": -2.4}, "Se 4p": {"electrons_per_atom": 4.9, "centre_eV": -1.14, "lower_mark_eV": -4.0, "upper_mark_eV": -0.2}, "S 3p": {"electrons_per_atom": 4.7, "centre_eV": -2.87, "lower_mark_eV": -6.1, "upper_mark_eV": -0.7}}, "shares_within_0.3_eV_of_the_valence_band_top_percent": {"Se 4p": 86, "S 3p": 10, "the rest": 3}, "shares_within_0.3_eV_of_the_conduction_band_bottom_percent": {"S 3p": 20, "Si 3p": 13, "Se 4p": 11, "the rest": 56}, "shares_of_the_highest_filled_state_percent": {"Se 4p": 83, "S 3p": 15, "the rest": 3}, "shares_of_the_lowest_empty_state_percent": {"S 3p": 20, "Si 3p": 14, "Se 4p": 7, "the rest": 60}}, "ground_state": {"method": "r²SCAN+rVV10", "program": "our DFT code", "energy_above_hull_meV_per_atom": 0, "magnetic_order": "none"}, "notes_on_the_results": {"notes": ["Part of Si 3p lies far down, among the s bands, which pull its lower mark down to −12.7 eV, and can pull its centre too, which comes out at −5.99 eV, so neither is given as a value.", "The highest energy at which Cs 5p holds most of the states is −7.58 eV, and the next band begins 0.60 eV above that. The highest energy at which Rb 4p holds most of the states is −10.13 eV, and the next band begins 2.20 eV above that.", "The rest of the states lies in shells that aren't named, such as most elements' outer s, or in no orbital, as between the atoms. At the conduction-band bottom it is so large that the named shells are a poor description. Most metals' empty p shells aren't projected on, so their neighbours' counts and shares take in part of that weight."]}, "run_times": {"this_property": ["Our DFT code, r²SCAN+rVV10 single point with density of states (12 atoms, 5×5×5 k-mesh, 10×10×10 k-mesh for the density of states): 88 s on 16 vCPUs (Intel Xeon)."]}}